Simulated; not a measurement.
{"formula": "LaAg2SnSi", "space_group": "I4mm", "property": "electric field gradients and quadrupole couplings", "method": {"name": "r²SCAN", "program": "dft", "known_error": "In our tests on 74 crystals, 83 quadrupole couplings of various elements lay typically 10% from the measured ones, and within 25% four times in five, though small ones can be far off."}, "notes": ["The gradients are for atoms at rest. Vzz is the tensor's principal value of largest size. A coupling is the size of eQVzz/h, for the isotope's tabulated quadrupole moment Q (Stone, IAEA, INDC(NDS)-0833, 2021).", "Spin–orbit coupling is left out, which can move the gradients at and beside Sn. In our tests it moved some heavy elements' by next to nothing, and Bi's in Bi₂Se₃ by over half."], "caution": "Some of these results are doubtful; see the notes after them.", "structure": {"cell": {"a": 4.429, "c": 11.287}, "sites": [["La", "2a", 0, 0, 0], ["Ag", "4b", 0, 0.5, 0.2303], ["Sn", "2a", 0, 0, 0.3816], ["Si", "2a", 0, 0, 0.611]], "relaxed_in": "r²SCAN", "starting_structure": "a calculated one from the Open Quantum Materials Database"}, "values": {"sites": {"La": {"Vzz_1e21_V_per_m2": 3.85, "asymmetry": 0.0, "Vzz_axis": "along c", "isotope": "139La", "quadrupole_coupling_size_MHz": 19.2, "highest_NQR_line_MHz": 4.11}, "Ag": {"Vzz_1e21_V_per_m2": 3.53, "asymmetry": 0.88}, "Sn": {"Vzz_1e21_V_per_m2": 6.6, "asymmetry": 0.0}, "Si": {"Vzz_1e21_V_per_m2": 2.49, "asymmetry": 0.0}}}, "ground_state": {"method": "r²SCAN", "program": "dft", "energy_above_hull_meV_per_atom": 22, "magnetic_order": "none"}, "notes_on_the_results": {"notes": ["At Ag, Sn and Si, a coarser mesh of k-points may change the gradient by up to a quarter, or by 0.04 × 10²¹ V/m² where it is small.", "Where the asymmetry is near 1, Vzz's sign and axis say little."]}, "run_times": {"this_property": ["r²SCAN single point with electric field gradients (5 atoms, 4,000 k-points): 18 s on 16 vCPUs (AMD EPYC).", "r²SCAN single point with electric field gradients (5 atoms, 1,600 k-points): 28 s on 4 vCPUs (AMD EPYC).", "Together these used 6.7 vCPU-minutes."]}}